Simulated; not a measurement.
{"defect": "interstitial O", "place": "5.5 Å from the electrode's outer plane at interface 1, in the monoclinic HfO₂", "stack": "monoclinic HfO₂(010) between TiN(001) electrodes with 7.5 more O per nm²", "series": ["Interstitial O, in a stack of monoclinic HfO₂(010) between TiN(001) electrodes with 7.5 more O per nm², by its depth"], "model": "The clean cell has 304 atoms and an area of 107 Å², with sides of 10.6 and 10.7 Å. It repeats the electrode and the oxide with no vacuum, so it's a shorted capacitor with two interfaces, whose outer planes of metal are 21.9 Å apart. The electrode is 5 atomic planes of rock-salt TiN(001). It's strained by +2.5% and −3.0% in the plane, to fit the oxide, which has r²SCAN's lattice. The oxide has 8 O atoms beyond its formula for each interface. From interface 1 to 2, its planes of 8 cations have 16, 16, 16, 16, 16, 16, 16 and 16 O atoms before, between and after them. The learned potential PET-MAD annealed its faces from 2200 K, with springs that kept the electrode whole and the layers from mixing. r²SCAN took the lowest of 3 such stacks, tried 14 local disturbances on it (none of the last round lowered it by over 0.06 eV), and relaxed its atoms and period. It is one model, and a real interface has many structures.", "method": "Plane-wave PAW DFT, with waves that fade out about a cutoff of 510 eV and end at 561, a shifted 2×2×1 k-mesh and 0.2 eV of Gaussian smearing, extrapolated to none. The meta-GGA r²SCAN and the screened hybrid HSE06 each relaxed all the atoms, and the meta-GGA LAK is a single point on r²SCAN's structures. Each functional's last run had a search for lower electronic states, and a free spin unless a note says otherwise. A hybrid gives the oxide the widest gap of these, and is the least suited to the metal. The learned potential PET-MAD relaxed 29 starts at this site. r²SCAN relaxed 3 of the resulting forms, and then the lowest with its ions moved as for a higher and a lower charge. HSE06 began from r²SCAN's lowest, from any near rival of another charge, and with those moves if a level lay near the Fermi level. Before r²SCAN's lowest form was chosen, another learned potential relaxed 64 distortions of the best so far, and r²SCAN relaxed 2 of the new forms that it gave. The lattice is the clean stack's. Every formation energy includes r²SCAN's step to a 4×4×1 mesh, which is +0.08 eV. The oxide's band edges are its bulk's in the same functional, lined up by the potential at its inner atoms. The cell is neutral, so any charge on the defect comes from the electrodes, whose Fermi level sets it. Every value is for this cell's 9.4 × 10¹³ defects per cm², with no correction to a lone defect. Inside the oxide that density favours smaller charges, lowers a positive defect's levels and raises a negative one's. No value has vibrations or temperature.", "known_errors": "Against 10 measured barriers for electrons, in stacks with stoichiometric interfaces, HSE06 was 1.34 eV off on average (42% of their size), mostly too low. That failed our check, as it did no better between like cases than predicting no change. Against 8 measured barriers for electrons, in stacks with oxidised interfaces, HSE06 was 0.80 eV off on average (25% of their size), mostly too low. That failed our check, as it did no better between like cases than predicting no change. A defect's shift of the barrier had the measured sign in 9 of 9 cases in HSE06, as a median over sites, though 7 of those medians were under 0.1 eV. No formation energy or size of a shift was checked. Where this model's barriers differ from a real gate's, a defect inside the oxide can take another charge there, and its energy differs by about its charge times that. In r²SCAN, doubling the cell's area (at one k-point) lowered the formation energies of charged defects inside the oxide by 0.07 to 0.21 eV in HfO₂ (four cases, averaging 3.5% of their mean size) and by 0.4 to 0.5 eV in SiO₂ (three, 23%). It moved two in amorphous Al₂O₃ by −0.1 and +0.7 eV, the second of which had rebuilt the small cell's glass, and two at an interface by up to 0.06 eV. A harder search, from other random starts, agreed within 0.02 eV in 22 of 23 sampled cases, and lowered one O vacancy in a glass by 1.4 eV (23%). Both used only PET-MAD. Further starts from another learned potential lowered 5 of 50 cases by over 0.1 eV, by a median of 0.4 eV (19%) and up to 4.8, and the method says whether this case had those. No search annealed, so a lower form can still be missed, above all in a glass.", "notes": ["By a continuum model that is good to about a factor of two, with a charge of −2 its periodic copies raise the formation energy by roughly 0.1 eV, against a lone defect's between the same electrodes.", "In HSE06 the spins of far atoms differ from the clean stack's, which adds noise to that energy.", "Only places within 3 to 4 Å of one void were tried."], "conventions": "A formation energy exchanges atoms with O₂ molecules. Edges and peaks count from the Fermi level, and the near atoms' places from the defect, with z rising through the oxide from interface 1 to 2. The barrier runs from the Fermi level to the oxide's conduction edge, and HSE06's is for its own relaxed stack. The bands' shift fades towards a far electrode because the two are shorted. A peak is one in the density of Kohn–Sham states on the oxide's atoms near the defect, between −5 and +2.8 eV, and isn't a charge transition level. An orbital of both spins that lay wholly on those atoms would count as two states. The defect's charge state counts from the clean site, and is inferred from the count of electrons, the spin and the electrode's gain of Bader electrons, where those agree. Other charge states are given if they were found within 0.7 eV in r²SCAN, or 0.35 in HSE06. The electrode's gain is a tenth to four fifths of the charge, since the oxide's polarisation offsets part of it, and its outer layer can take part.", "formation_energy_eV": {"LAK": -0.58, "r²SCAN": -0.58}, "inferred_charge_state": {"HSE06": "−2", "LAK": "−2", "r²SCAN": "−2"}, "electron_barrier_of_the_clean_interface_eV": {"HSE06": 2.16, "LAK": 2.04, "r²SCAN": 1.93}, "agreement_of_the_functionals": {"formation_energy": "the same sign in all, with a spread of 0.04 eV, or 7% of its mean size"}, "relaxed_structure": {"HSE06": {"bonds_angstrom": {"O305": {"Hf160": 2.03, "Hf135": 2.13, "Hf155": 2.17}}, "new_bonds_between_host_atoms_angstrom": {"Hf132–O152": 2.31}, "largest_move_of_a_host_atom_angstrom": {"within 5 Å": 0.85, "beyond": 0.25}, "near_atoms_angstrom": {"O305": [0.0, 0.0, 0.0], "Hf160": [1.08, -1.68, 0.36], "Hf135": [0.34, 0.82, -1.94], "Hf155": [-2.06, 0.7, -0.02], "O139": [-1.46, -0.2, -1.86], "O152": [1.88, -0.54, -1.39], "O175": [0.43, -1.02, 2.24], "O145": [-0.88, 2.23, -0.97], "O167": [-1.07, 1.75, 1.62], "O163": [-2.29, -0.94, 1.22], "O172": [1.59, 1.73, 1.64], "O142": [1.76, 2.12, -0.96], "O148": [-0.07, -2.79, -1.09], "Hf157": [0.33, 3.05, 0.52], "O164": [2.89, -0.86, 1.07], "Hf183": [0.32, 0.82, 3.09], "Hf156": [3.12, 0.83, -0.07]}}, "r²SCAN": {"bonds_angstrom": {"O305": {"Hf160": 2.03, "Hf135": 2.14, "Hf155": 2.19}}, "new_bonds_between_host_atoms_angstrom": {"Hf132–O152": 2.31}, "largest_move_of_a_host_atom_angstrom": {"within 5 Å": 0.84, "beyond": 0.26}}}, "other_minima_without_the_electronic_search": {"HSE06": [{"eV_higher": 0.53, "bonded_to": "four Hf"}], "r²SCAN": [{"eV_higher": 0.47, "bonded_to": "four Hf"}, {"eV_higher": 2.37, "bonded_to": "two Hf and one O"}]}, "electrons": {"HSE06": {"oxide_edges_nearest_the_defect_in_the_clean_stack_eV": {"valence": -3.52, "conduction": 2.16}, "those_edges_as_the_layer_of_defects_shifts_them_eV": {"valence": -3.18, "conduction": 2.5}, "peaks_that_it_adds_in_that_gap": [{"eV": -2.7, "state": "filled", "states_on_the_near_atoms": 1.5, "mostly_on": ["O305", "O139", "O175"]}], "bader_electrons_gained_by_the_electrode": -0.76, "bader_charges": {"O305": -1.34, "Hf160": 2.77, "Hf135": 2.73, "Hf155": 2.78}, "their_changes_from_the_clean_stack": {"Hf160": -0.01, "Hf135": 0.0, "Hf155": 0.0}, "spin_on_the_near_atoms_muB": 0.0, "shift_of_the_oxide's_bands_eV_by_distance_from_that_interface": {"5 Å": 0.32, "9 Å": 0.39, "12 Å": 0.31, "15 Å": 0.23, "18 Å": 0.14}}, "LAK": {"oxide_edges_nearest_the_defect_in_the_clean_stack_eV": {"valence": -2.76, "conduction": 2.04}, "those_edges_as_the_layer_of_defects_shifts_them_eV": {"valence": -2.4, "conduction": 2.4}, "peaks_that_it_adds_in_that_gap": [{"eV": -1.82, "state": "filled", "states_on_the_near_atoms": 1.6, "mostly_on": ["O305", "O139", "O175"]}], "bader_electrons_gained_by_the_electrode": -0.73, "bader_charges": {"O305": -1.34, "Hf160": 2.77, "Hf135": 2.74, "Hf155": 2.79}, "their_changes_from_the_clean_stack": {"Hf160": -0.02, "Hf135": 0.01, "Hf155": 0.0}, "spin_on_the_near_atoms_muB": 0.0, "shift_of_the_oxide's_bands_eV_by_distance_from_that_interface": {"5 Å": 0.33, "9 Å": 0.4, "12 Å": 0.31, "15 Å": 0.21, "18 Å": 0.12}}, "r²SCAN": {"oxide_edges_nearest_the_defect_in_the_clean_stack_eV": {"valence": -2.65, "conduction": 1.93}, "those_edges_as_the_layer_of_defects_shifts_them_eV": {"valence": -2.3, "conduction": 2.28}, "peaks_that_it_adds_in_that_gap": [{"eV": -1.74, "state": "filled", "states_on_the_near_atoms": 1.6, "mostly_on": ["O305", "O139", "O175"]}], "bader_electrons_gained_by_the_electrode": -0.72, "bader_charges": {"O305": -1.32, "Hf160": 2.72, "Hf135": 2.69, "Hf155": 2.74}, "their_changes_from_the_clean_stack": {"Hf160": -0.02, "Hf135": 0.01, "Hf155": 0.0}, "spin_on_the_near_atoms_muB": 0.0, "shift_of_the_oxide's_bands_eV_by_distance_from_that_interface": {"5 Å": 0.32, "9 Å": 0.39, "12 Å": 0.3, "15 Å": 0.21, "18 Å": 0.12}}}, "run_times": ["search of the defect's forms with the learned potential PET-MAD (305 atoms): 434 s on 16 vCPUs (AMD EPYC).", "relaxation with r²SCAN, 2 runs (304 atoms): 142 to 1,209 s each on 16 vCPUs (AMD EPYC, Intel Xeon).", "single point with r²SCAN, 5 runs (304 to 305 atoms): 328 to 1,948 s each on 32 vCPUs (AMD EPYC, AMD EPYC 9755).", "relaxation with r²SCAN, 7 runs (305 atoms): 778 to 1,597 s each on 32 vCPUs (AMD EPYC 9755, Intel Xeon).", "relaxations with a learned potential, and not DFT (305 atoms): 11 s on one shared H100.", "single point with HSE06, 2 runs (304 atoms): 528 to 545 s each on one H200.", "relaxation with HSE06 (304 atoms): 57 s on one H200.", "run in the DFT code that needed a larger machine, 2 runs (305 atoms): 3,106 to 4,087 s each on 60 vCPUs (AMD EPYC).", "relaxation with HSE06, 3 runs (304 to 305 atoms): 74 to 973 s each on one H100.", "single point with HSE06 (305 atoms): 389 s on one H100.", "single point with LAK, 3 runs (304 to 305 atoms): 719 to 1,759 s each on 32 vCPUs (AMD EPYC, Intel Xeon)."]}